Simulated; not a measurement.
{"formula": "K4VP2S9", "space_group": "Pna2_1", "property": "Bader charges", "method": {"name": "r²SCAN+rVV10, with Bader's analysis of the density", "program": "our DFT code", "known_error": "In our tests on over 100 crystals, our DFT code's and VASP's mean charges of an element differed by 0.01 e in the median, and by about 0.3 e at most, in perchlorates, where our DFT code's match a calculation with all the electrons."}, "notes": ["Sites are numbered by element in the order of the structure's list, and are given only where an element's atoms differ by 0.05 e or more.", "A Bader charge is not an oxidation state: in a salt it's usually smaller, and in an alloy it also counts how the atoms share the space.", "Our own script averages the atoms' charges, and gives any maximum of the density on a bond between two like atoms of a non-metal or metalloid to those atoms.", "The remaining notes are on the crystal's structure and ground state.", "Without a U, the gap in r²SCAN+rVV10 of a compound with moments on an open d shell can be several times too narrow.", "r²SCAN+rVV10 can choose the wrong magnetic order, or give one to a crystal that really has none."], "caution": "The crystal's structure or ground state is in some doubt; see the notes after the results.", "structure": {"cell": {"a": 19.195, "b": 6.734, "c": 12.745}, "sites": [["K", "4a", 0.0345, 0.2437, 0], ["K", "4a", 0.0678, 0.7502, 0.2003], ["K", "4a", 0.182, 0.7448, 0.6495], ["K", "4a", 0.2158, 0.2502, 0.8503], ["V", "4a", 0.125, 0.141, 0.425], ["P", "4a", 0.019, 0.7489, 0.825], ["P", "4a", 0.2308, 0.7481, 0.0252], ["S", "4a", 0.014, 0.2481, 0.4824], ["S", "4a", 0.0669, 0.4966, 0.7852], ["S", "4a", 0.0696, 0.996, 0.7827], ["S", "4a", 0.0814, 0.2484, 0.2614], ["S", "4a", 0.1248, 0.8272, 0.425], ["S", "4a", 0.1687, 0.2467, 0.5889], ["S", "4a", 0.1808, 0.4998, 0.0671], ["S", "4a", 0.1825, 0.9994, 0.0656], ["S", "4a", 0.2362, 0.2464, 0.3678]], "relaxed_in": "r²SCAN+rVV10", "starting_structure": "a measured one from the Crystallography Open Database"}, "values": {"mean_charges_e": {"K": 0.84, "V": 1.6, "P": 1.69, "S": -0.93}, "charges_of_unlike_sites_e": {"S1": -0.86, "S2": -1.01, "S3": -0.99, "S4": -0.84, "S5": -0.93, "S6": -0.84, "S7": -0.99, "S8": -1.01, "S9": -0.86}, "mean_basin_volumes_Å3": {"K": 21.6, "V": 9.8, "P": 10.3, "S": 32.7}}, "ground_state": {"method": "r²SCAN+rVV10", "program": "our DFT code", "energy_above_hull_meV_per_atom": 0, "magnetic_order": "ferromagnetic", "kind_of_order_is_decided_in_this_method": false}, "notes_on_the_results": {"notes": ["The remaining notes are on the crystal's structure and ground state.", "The magnetic order is undecided, since the lowest states are too close to rank with confidence."]}, "run_times": {"this_property": ["Our DFT code, r²SCAN+rVV10 single point with Bader charges (64 atoms, 30 k-points, spin-polarised): 7.6 min on 16 vCPUs (AMD EPYC)."]}}